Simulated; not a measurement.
{"formula": "Nb2Mn21B6", "space_group": "Fm-3m", "property": "electric field gradients and quadrupole couplings", "method": {"name": "r²SCAN", "program": "dft", "known_error": "In our tests on 74 crystals, none a known magnet or with a U, 83 quadrupole couplings lay typically 10% from the measured ones, but small ones can be far off, and in four salts with nearly degenerate d orbitals Fe's Mössbauer splittings were mostly 1.6 to 3 times too large."}, "notes": ["The gradients are for atoms at rest. Vzz is the tensor's principal value of largest size. A coupling is the size of eQVzz/h, for the isotope's tabulated quadrupole moment Q (Stone, IAEA, INDC(NDS)-0833, 2021). A site's number counts its element's sites in the structure's order.", "The remaining notes are on the crystal's structure and ground state.", "r²SCAN can give a metal moments that are too large, or that the real one lacks, and can choose the wrong order.", "r²SCAN's large moments on Mn made several metals' volumes over 5% too large in our tests."], "caution": "Some of these results are doubtful; see the notes after them.", "values": {"sites": {"Nb": {"Vzz_1e21_V_per_m2": 1.47, "asymmetry": 0.1, "isotope": "93Nb", "quadrupole_coupling_size_MHz": 11.4, "highest_NQR_line_MHz": 1.9}, "Mn1": {"Vzz_1e21_V_per_m2": 2.47, "asymmetry": 0.17, "isotope": "55Mn", "quadrupole_coupling_size_MHz": 19.7, "highest_NQR_line_MHz": 5.89}, "Mn2": {"Vzz_1e21_V_per_m2": 4.01, "asymmetry": 0.49, "isotope": "55Mn", "quadrupole_coupling_size_MHz": 32.0, "highest_NQR_line_MHz": 9.2}, "Mn3": {"Vzz_1e21_V_per_m2": -4.34, "asymmetry": 0.35, "isotope": "55Mn", "quadrupole_coupling_size_MHz": 34.6, "highest_NQR_line_MHz": 10.1}, "B": {"Vzz_1e21_V_per_m2": 0.46, "asymmetry": 0.28, "isotope": "11B", "quadrupole_coupling_size_MHz": 0.453, "highest_NQR_line_MHz": 0.229}}}, "structure": {"cell": {"a": 10.949}, "sites": [["Nb", "8c", 0.25, 0.25, 0.25], ["Mn", "4a", 0, 0, 0], ["Mn", "32f", 0.3842, 0.3842, 0.3842], ["Mn", "48h", 0, 0.1718, 0.1718], ["B", "24e", 0.2799, 0, 0]], "relaxed_in": "r²SCAN", "starting_structure": "a calculated one from the Alexandria database"}, "ground_state": {"method": "r²SCAN", "program": "dft", "energy_above_hull_meV_per_atom": 91, "magnetic_order": "ferrimagnetic", "kind_of_order_is_decided_in_this_method": false}, "notes_on_the_results": {"notes": ["By Löwdin's projections, B's p orbital along the axis of Vzz holds 1.00 electrons, and the two across it 1.03 each on average. These counts move charge from anions to cations, so they compare only between sites with like neighbours, and to about 0.03 electron. In our tests an imbalance of under 0.2 electron followed the gradient poorly.", "At Nb, Mn1, Mn2 and Mn3, a coarser mesh of k-points may change the gradient by up to a quarter, or by 0.04 × 10²¹ V/m² where it is small.", "The gradients are those of the magnetic state, whose order, uneven filling of the orbitals or slight distortion can give a site a gradient or an asymmetry that the structure's symmetry forbids. Where it makes a site's atoms differ, the largest is given. Vzz runs from +0.33 to +0.46 at B, from +3.06 to +4.01 at Mn2 and from −4.34 to −2.66 at Mn3. An NQR line leaves out the hyperfine field of that order, which would split it.", "The remaining notes are on the crystal's structure and ground state.", "The magnetic order is undecided, since the lowest states are too close to rank with confidence.", "A non-collinear magnetic order, of which none was calculated, is likely to be lower.", "In its magnetic order, a distortion strains the crystal by up to 0.7% and shifts atoms by up to 0.08 Å, which is averaged out in the structure that is given."]}, "run_times": {"this_property": ["r²SCAN single point with electric field gradients, 2 runs (29 atoms, spin-polarised): 3.4 min (180 k-points) and 6.5 min (300 k-points) on 16 vCPUs (Intel Xeon).", "r²SCAN single point (29 atoms, 300 k-points, spin-polarised): 8.5 min on 16 vCPUs (Intel Xeon).", "Together these used 4.9 vCPU-hours."]}}